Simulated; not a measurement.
{"formula": "Lu2CuPo2O6(SO4)2", "space_group": "P-1", "property": "relaxed structure and formation energy", "method": {"name": "r²SCAN+U (U = 3 eV on Cu)", "program": "our DFT code", "known_error": "On oxides, oxysalts and halides of mono- and divalent Cu in our tests, each left out of the fit of its elements' energies, it missed measured formation enthalpies by 0.02 eV per atom on average."}, "notes": ["The values with spin–orbit coupling rest on a further run, with no atom moved and the spins started along c. All the others leave it out. In our tests on six compounds, our DFT code and VASP differed by 0.01 eV per atom on average in the coupling's effect on the formation energy.", "The hull is built from a list of measured and predicted phases of these elements, in the same method. Most of those were relaxed by a learned potential and then loosely by DFT, which in a few left the potential's cell as it was.", "The energies of the metals with a U, and of O₂, F₂ and Cl₂, each have a shift that is fitted to measured formation enthalpies.", "The density takes Po's mass number as 209.", "A label such as O1 counts that element's sites, in the structure's order.", "Our list of phases has no other structure of this formula, so none was compared.", "Nearly all the compounds of Po from which the hull is built are copies of like elements' compounds, so a missing competing phase is likelier than usual.", "Polonium has no stable isotope, so this crystal is radioactive.", "In our tests on ten oxides and oxychlorides of divalent Cu, the gap in r²SCAN with a U missed measured ones by 0.4 eV on average, and was from 1.0 too narrow to 0.4 too wide.", "r²SCAN+U can choose the wrong magnetic order, or give one to a crystal that really has none."], "caution": "Some of these results are doubtful; see the notes after them.", "values": {"formation_energy_eV_per_atom": -2.038, "energy_above_hull_meV_per_atom": 0, "band_gap_eV": 2.46, "gap_is_direct": false, "least_direct_gap_eV": 2.9, "density_g_per_cm3": 6.28, "volume_Å3_per_atom": 14.1, "magnetic_order": "ferromagnetic", "kind_of_order_is_decided_in_this_method": false, "net_moment_μB_per_formula_unit": 1.0, "formation_energy_with_spin_orbit_eV_per_atom": -1.981, "band_gap_with_spin_orbit_eV": 2.41, "dimensions_of_bonding": 3, "is_polar": false, "nearest_neighbours_Å": {"S–O": 1.47, "Cu–O": 1.95, "Po–O": 1.99, "Lu–O": 2.18}, "neighbours": {"Lu": "7 O at 2.18 to 2.57 Å", "Cu": "6 O (2 at 1.95, 2 at 1.96 and 2 at 2.43 Å) [CuO₆ octahedron, uneven bonds, angles 80 to 100°]", "Po": "4 O (3 at 1.99 to 2.06 and 1 at 2.51 Å) [PoO₄, all to one side, with angles of 73, 80, 93 and 149°; 2 more O at 2.90 to 2.97 Å]", "S": "4 O (2 at 1.47, 1 at 1.48 and 1 at 1.49 Å)", "O1": "1 S at 1.47 Å and 1 Cu at 2.43 Å (S–O–Cu 122°)", "O2": "1 Cu at 1.96 Å, 1 Po at 1.99 Å and 1 Lu at 2.18 Å", "O3, O4 and O5": "1 S at 1.47 to 1.49 Å and 1 Lu at 2.24 to 2.32 Å", "O6": "1 Cu at 1.95 Å, 2 Po at 2.06 and 2.51 Å and 1 Lu at 2.57 Å", "O7": "1 Po at 2.01 Å and 2 Lu at 2.19 and 2.22 Å"}, "shortest_distances_of_other_pairs_Å": {"Cu–Po": 3.12, "Lu–Cu": 3.25, "Lu–Po": 3.55, "Lu–Lu": 3.62, "Po–Po": 3.67}, "lowest_mixture_of_other_formulas": [{"formula": "Lu2(SO4)3", "space_group": "R-3c", "share_of_atoms": 0.405, "formation_energy_eV_per_atom": -2.399, "structure_is_from": "the Materials Project"}, {"formula": "PoO2", "space_group": "Pbca", "share_of_atoms": 0.286, "formation_energy_eV_per_atom": -1.189, "structure_is_by_analogy": true}, {"formula": "Lu2O2(SO4)", "space_group": "C2/c", "share_of_atoms": 0.214, "formation_energy_eV_per_atom": -2.985, "structure_is_by_analogy": true}, {"formula": "CuO", "space_group": "C2/c", "share_of_atoms": 0.095, "formation_energy_eV_per_atom": -0.813, "structure_is_from": "the Materials Project"}], "energy_above_that_mixture_meV_per_atom": -10}, "structure": {"cell": {"a": 5.384, "b": 8.09, "c": 8.148, "alpha": 115.6, "beta": 105.02, "gamma": 97.96}, "sites": [["Lu", "2i", 0.3326, 0.2703, 0.464], ["Cu", "1a", 0, 0, 0], ["Po", "2i", 0.3667, 0.7385, 0.8789], ["S", "2i", 0.093, 0.768, 0.2704], ["O", "2i", 0.0316, 0.2628, 0.928], ["O", "2i", 0.0404, 0.8022, 0.7701], ["O", "2i", 0.1105, 0.3306, 0.6827], ["O", "2i", 0.1948, 0.973, 0.4157], ["O", "2i", 0.3214, 0.6843, 0.2793], ["O", "2i", 0.3832, 0.059, 0.1394], ["O", "2i", 0.381, 0.5789, 0.6142]], "relaxed_in": "r²SCAN+U (U = 3 eV on Cu)", "before_relaxation": {"source": "a guess, made by putting other elements into another crystal's structure, with its cell estimated from like compounds, by learned potentials and a fit to DFT's volumes", "space_group": "P-1", "cell": {"a": 5.35, "b": 8.074, "c": 8.163, "alpha": 115.48, "beta": 105.58, "gamma": 97.41}, "sites": [["Lu", "2i", 0.3336, 0.2705, 0.4618], ["Cu", "1a", 0, 0, 0], ["Po", "2i", 0.374, 0.7357, 0.8862], ["S", "2i", 0.0862, 0.7674, 0.2691], ["O", "2i", 0.0378, 0.2689, 0.9317], ["O", "2i", 0.0407, 0.8025, 0.7769], ["O", "2i", 0.1179, 0.3293, 0.6834], ["O", "2i", 0.1853, 0.9736, 0.4093], ["O", "2i", 0.3184, 0.6856, 0.285], ["O", "2i", 0.3802, 0.0609, 0.1393], ["O", "2i", 0.3813, 0.5781, 0.616]]}}, "notes_on_the_results": {"notes": ["DFT reaches this structure both by itself and after a learned potential has taken the relaxation's first steps. No distortion of lower symmetry was looked for, except any that an order of spins or orbitals brings, so the crystal may be unstable against one.", "The lowest orders that were compared lie within 1 meV per magnetic atom of each other, so in this method the crystal would order only below about 10 K, if at all, unless other pairs of spins couple more strongly.", "Through its 7 O, Lu shares edges with 1 Lu, 1 Cu and 1 Po, and corners with 3 Po and 3 S. Through its 6 O, Cu shares edges with 2 Lu and 2 Po, and corners with 2 Po and 2 S. Through its 4 O, Po shares edges with 1 Lu, 1 Cu and 1 Po, and corners with 3 Lu and 1 Cu. Through its 4 O, S shares corners with 3 Lu and 1 Cu.", "The formation energy is relative to hcp Lu (ferromagnetic in r²SCAN, unlike the real metal; the moments lower that metal by about 25 meV per Lu atom), Cu's fitted energy, simple cubic Po, orthorhombic S₈ and O₂'s fitted energy.", "The PoO₂ in the mixture lies 73 meV per atom below a measured form, which is in space group Fm-3m (COD 1534201).", "The relaxed crystal is itself among the listed phases, one built by analogy with a form of Lu₂CuTe₂S₂O₁₄.", "The magnetic order is undecided, since the lowest states are too close to rank with confidence.", "The gap depends on the order: in r²SCAN+U and on the same k-points, another state, with opposed spins and no net moment, has a gap that is 0.16 eV wider.", "Occupations of the d shells' natural orbitals, out of 1 for each spin, with U = 3 eV on Cu: Cu, majority 1.00 × 3, 0.99 × 2 and minority 1.00 × 3, 0.99, 0.34.", "The electrons with a U may settle in several states, and this is the lowest that a search found in this cell.", "The band gap runs from the top of the valence bands at the zone-boundary point k = (0, 0, 0.5) in the majority spin to the bottom of the conduction bands at the zone-boundary point k = (0.5, −0.5, 0) in the other. The least direct gap within one spin lies at the zone-boundary point k = (0.5, −0.5, 0). Here k is in the reciprocal axes of the conventional cell."]}, "run_times": {"relaxation_and_ground_state": ["The learned potential PET-MAD, first guess at the structure, which DFT may not use (21 atoms): 14 s on 4 vCPUs (Intel Xeon).", "Our DFT code, r²SCAN+U single point, 22 runs (spin-polarised): from 12 s (21 atoms, 24 k-points, light settings) to 2.4 min (42 atoms, 80 k-points) on 16 vCPUs, summing to 12 min.", "Our DFT code, r²SCAN+U single point (21 atoms, 36 k-points, light settings): 48 s on 4 vCPUs (Intel Xeon).", "Our DFT code, r²SCAN+U search for the lowest filling of the orbitals, 3 runs (21 atoms, 12 k-points, spin-polarised, light settings): 38 to 44 s each on 4 vCPUs (Intel Xeon), summing to 2.1 min.", "Our DFT code, r²SCAN+U relaxation, 2 runs (21 atoms, spin-polarised): 2.1 min (36 k-points, 6 steps) and 4.6 min (45 k-points, 14 steps) on 16 vCPUs (Intel Xeon).", "Our DFT code, r²SCAN+U single point with band energies, 4 runs (21 atoms, spin-polarised): from 29 s (36 k-points, bands at 18 k-points) to 3.2 min (160 k-points, bands at 150 k-points) on 16 vCPUs (Intel Xeon), summing to 7.5 min.", "Our DFT code, r²SCAN+U+SOC single point with band energies (21 atoms, 36 k-points, bands at 18 k-points): 2.0 min on 16 vCPUs (AMD EPYC).", "Together these used 7.9 vCPU-hours."]}}